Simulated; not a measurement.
{"material": "amorphous Tm₂O₃ on SiGe", "family": "amorphous insulators on silicon, germanium and other cubic channels", "design": {"channel": "SiGe", "host": "Tm", "guest": null, "share": 0.4, "nitrogen": 0}, "what": "one periodic stack of amorphous Tm₂O₃ and SiGe(001), with two interfaces", "formula": "Tm46Ge44O85Si44", "method": "A stack is periodic, with two abrupt interfaces on SiGe(001), and has no native oxide, interlayer, hydrogen or fixed charge. The insulator has just enough extra anions to take the electrons of the faces' cut bonds. The channel is an unstrained, ordered cell of eight atoms, and not a random alloy. The insulator was melted and quenched between the faces by the learned potential PET-MAD, with every mass set to 25 u, under restraints that keep the channel whole, its back bonds free of anions, the anions apart and the film unpolarised. Then r²SCAN relaxed it for up to about eight steps at one k-point, with the channel's inner planes held, and lined up the two sides by the potentials at their atoms. The insulator's edges are medians over 6 cells of the glass alone, which PET-MAD quenched and r²SCAN relaxed. They are from PBE0 with 1/ε∞ of exact exchange, in one snapshot of PET-MAD's zero-point and 300 K vibrations. The channel's edges are HSE06's at r²SCAN's lattice, with the valence edge raised as spin–orbit coupling raises r²SCAN's. The code is our DFT code, but for the channel's lattice and spin–orbit shift and the glass's ε∞, which are VASP's.", "check_against_measurements": {"summary": "This method failed its check, against internal photoemission from one group on 12 channels and photoemission from seven groups on silicon. Between channels, a change in the insulator's conduction edge over the channel's valence edge was 0.68 eV off (root mean square), where 0.5 was allowed and predicting no change gives 0.70. A change of insulator was 0.69 eV off for electrons, against 0.64, and 0.87 for holes, against 0.92. Without silica, both were about twice as far off as predicting no change. Against internal photoemission, the conduction edges of insulators other than silica lay 0.5 eV too low on silicon, on average, and 0.5 eV too high on germanium. Barriers for holes were 0.7 eV too high on average, and Al₂O₃'s and HfO₂'s on silicon 0.9 to 2.3 eV too high. Nine of the alloy channels weren't compared, SiGe among them. The channel's gap, which the barrier for electrons subtracts, is unchecked, as are the density, the permittivity and the bonds.", "properties": {}}, "known_limit": "Where our DFT code holds a lanthanide's 4f shell in the core, it uses pslibrary's PAW files with an added f projector. That projector was set by agreement with VASP, so a repeat in VASP isn't wholly independent.", "caveats": ["The potential feels no long-range field, and it sets where the ions near the interface end up, and so the interface's dipole. Melting eight pairs again in r²SCAN moved their mean barriers by up to 0.7 eV, and the standard errors leave that out.", "A stack has a gap if r²SCAN gives it over 0.3 eV at its one k-point. The others are averaged in, and the mean is unsound if they are the majority.", "The learned potential treated Tm as Lu. DFT has Tm with its 4f shell in the core, so the edges leave out any 4f levels.", "By our own rule, a cell is partly crystallised if its cations' strongest Bragg peak is over half a perfect crystal's. Glassy ones have 0.15 to 0.4 of it, and some lie between.", "The hybrid's gaps of these glasses can miss those of real films by about 2 eV either way. Silica's is 9.9 eV against a measured 8.9 (Afanas'ev and Stesmans, 2000)."], "this_stack": {"electron_barrier_ev": 2.326, "hole_barrier_ev": 2.45, "r2scan_gap_at_one_k_point_ev": 1.092}, "mean_of_all_stacks": {"electron_barrier_ev": 2.409, "hole_barrier_ev": 2.367, "percent_with_a_gap": 100.0}, "partly_crystallised": false, "strongest_bragg_peak_of_the_cations": 0.494, "mean_atom_of_the_channel_faces": {"bonds_to_insulator_anions": 2.0, "bonds_to_insulator_cations": 0.0, "bonds_along_the_face": 0.0, "share_with_under_four_bonds": 0.0}, "largest_force_left_ev_angstrom": 0.081, "quench_ps": 14.1, "structure_from_learned_potential": {"lattice_angstrom": [[11.106, 0.0, 0.0], [0.0, 11.106, 0.0], [0.0, 0.0, 30.468]], "sites_fractional": [["Si", 0.9789, 0.9661, 0.4591], ["Ge", 0.2542, 0.2749, 0.4675], ["Si", 0.0178, 0.5138, 0.4535], ["Ge", 0.2192, 0.7268, 0.4548], ["Si", 0.5298, 0.003, 0.4619], ["Ge", 0.7229, 0.2229, 0.4473], ["Si", 0.4895, 0.4697, 0.456], ["Ge", 0.7685, 0.7483, 0.4474], ["Si", 0.1232, 0.3722, 0.412], ["Ge", 0.377, 0.1192, 0.4206], ["Si", 0.1163, 0.8724, 0.4101], ["Ge", 0.382, 0.6213, 0.4139], ["Si", 0.6122, 0.3677, 0.4054], ["Ge", 0.8827, 0.1126, 0.4104], ["Si", 0.6195, 0.8717, 0.4099], ["Ge", 0.8886, 0.6159, 0.4037], ["Si", 0.0031, 0.247, 0.3662], ["Ge", 0.2483, 0.0026, 0.3686], ["Si", 0.0037, 0.7513, 0.3619], ["Ge", 0.2488, 0.4994, 0.3661], ["Si", 0.491, 0.239, 0.365], ["Ge", 0.7459, 0.997, 0.3642], ["Si", 0.5, 0.7463, 0.3656], ["Ge", 0.7443, 0.4964, 0.3636], ["Si", 0.1223, 0.125, 0.319], ["Ge", 0.3778, 0.375, 0.319], ["Si", 0.1223, 0.625, 0.319], ["Ge", 0.3778, 0.875, 0.319], ["Si", 0.6223, 0.125, 0.319], ["Ge", 0.8778, 0.375, 0.319], ["Si", 0.6223, 0.625, 0.319], ["Ge", 0.8778, 0.875, 0.319], ["Si", 0.0027, 0.0, 0.2734], ["Ge", 0.2472, 0.25, 0.2734], ["Si", 0.0027, 0.5, 0.2734], ["Ge", 0.2472, 0.75, 0.2734], ["Si", 0.5027, 0.0, 0.2734], ["Ge", 0.7472, 0.25, 0.2734], ["Si", 0.5027, 0.5, 0.2734], ["Ge", 0.7472, 0.75, 0.2734], ["Si", 0.1223, 0.375, 0.2278], ["Ge", 0.3778, 0.125, 0.2278], ["Si", 0.1223, 0.875, 0.2278], ["Ge", 0.3778, 0.625, 0.2278], ["Si", 0.6223, 0.375, 0.2278], ["Ge", 0.8778, 0.125, 0.2278], ["Si", 0.6223, 0.875, 0.2278], ["Ge", 0.8778, 0.625, 0.2278], ["Si", 0.0027, 0.25, 0.1823], ["Ge", 0.2472, 0.0, 0.1823], ["Si", 0.0027, 0.75, 0.1823], ["Ge", 0.2472, 0.5, 0.1823], ["Si", 0.5027, 0.25, 0.1823], ["Ge", 0.7472, 0.0, 0.1823], ["Si", 0.5027, 0.75, 0.1823], ["Ge", 0.7472, 0.5, 0.1823], ["Si", 0.1223, 0.125, 0.1367], ["Ge", 0.3778, 0.375, 0.1367], ["Si", 0.1223, 0.625, 0.1367], ["Ge", 0.3778, 0.875, 0.1367], ["Si", 0.6223, 0.125, 0.1367], ["Ge", 0.8778, 0.375, 0.1367], ["Si", 0.6223, 0.625, 0.1367], ["Ge", 0.8778, 0.875, 0.1367], ["Si", 0.9932, 0.0103, 0.0928], ["Ge", 0.2521, 0.2457, 0.0912], ["Si", 0.0031, 0.5037, 0.0903], ["Ge", 0.2514, 0.7454, 0.0903], ["Si", 0.5071, 0.0008, 0.0891], ["Ge", 0.7431, 0.2548, 0.0866], ["Si", 0.502, 0.5062, 0.0887], ["Ge", 0.7492, 0.7489, 0.0922], ["Si", 0.1321, 0.3804, 0.0477], ["Ge", 0.3854, 0.128, 0.0429], ["Si", 0.1138, 0.8776, 0.0544], ["Ge", 0.3903, 0.6366, 0.0388], ["Si", 0.6199, 0.3897, 0.0399], ["Ge", 0.8833, 0.1353, 0.0402], ["Si", 0.6376, 0.8779, 0.045], ["Ge", 0.881, 0.6335, 0.0455], ["Si", 0.0367, 0.2464, 0.0007], ["Ge", 0.226, 0.002, 0.007], ["Si", 0.9968, 0.7737, 0.0035], ["Ge", 0.2712, 0.481, 0.9965], ["Si", 0.4814, 0.2796, 0.9959], ["Ge", 0.7868, 0.9748, 0.9955], ["Si", 0.5401, 0.7542, 0.9935], ["Ge", 0.7428, 0.5364, 0.9947], ["O", 0.9845, 0.1723, 0.5763], ["O", 0.9668, 0.4403, 0.8649], ["O", 0.4854, 0.6349, 0.7885], ["Tm", 0.3245, 0.522, 0.7634], ["O", 0.2227, 0.3517, 0.7659], ["Tm", 0.344, 0.4498, 0.8856], ["O", 0.9984, 0.322, 0.6509], ["O", 0.7561, 0.0775, 0.8085], ["Tm", 0.634, 0.6458, 0.6278], ["O", 0.4193, 0.6286, 0.8979], ["Tm", 0.1328, 0.6999, 0.8251], ["O", 0.3389, 0.6057, 0.5622], ["O", 0.9693, 0.3812, 0.7662], ["O", 0.7404, 0.2105, 0.8848], ["O", 0.8363, 0.5056, 0.9498], ["O", 0.2395, 0.7846, 0.5074], ["O", 0.4701, 0.8336, 0.9561], ["Tm", 0.1126, 0.3577, 0.8231], ["O", 0.1634, 0.8723, 0.7995], ["Tm", 0.3239, 0.875, 0.7619], ["Tm", 0.5905, 0.7199, 0.7319], ["Tm", 0.5858, 0.4807, 0.8028], ["Tm", 0.6086, 0.9516, 0.7986], ["Tm", 0.6011, 0.076, 0.6986], ["O", 0.783, 0.4332, 0.5766], ["O", 0.4851, 0.3671, 0.8461], ["O", 0.9087, 0.8704, 0.9769], ["O", 0.2391, 0.6928, 0.7585], ["Tm", 0.7938, 0.0221, 0.8791], ["Tm", 0.8621, 0.6739, 0.7289], ["O", 0.9374, 0.919, 0.8469], ["Tm", 0.6113, 0.2145, 0.8344], ["O", 0.9885, 0.701, 0.8804], ["O", 0.7493, 0.6752, 0.4994], ["O", 0.4794, 0.0257, 0.6436], ["Tm", 0.1426, 0.7, 0.6972], ["O", 0.065, 0.5118, 0.5866], ["O", 0.73, 0.7353, 0.6816], ["O", 0.4822, 0.4015, 0.7485], ["O", 0.2466, 0.8935, 0.696], ["O", 0.7312, 0.8002, 0.7737], ["Tm", 0.3283, 0.9821, 0.8558], ["O", 0.9575, 0.0829, 0.9164], ["O", 0.7212, 0.4658, 0.6596], ["O", 0.2918, 0.0685, 0.7925], ["O", 0.1493, 0.0296, 0.8707], ["O", 0.2017, 0.1301, 0.6174], ["Tm", 0.4001, 0.4121, 0.5509], ["Tm", 0.9033, 0.5051, 0.6263], ["O", 0.7131, 0.9905, 0.9451], ["O", 0.0251, 0.1068, 0.7411], ["O", 0.5519, 0.2562, 0.67], ["O", 0.9364, 0.4643, 0.4918], ["O", 0.9793, 0.8035, 0.6992], ["Tm", 0.0869, 0.3954, 0.7097], ["O", 0.9983, 0.007, 0.6416], ["O", 0.2942, 0.177, 0.6983], ["O", 0.1138, 0.6115, 0.4734], ["Tm", 0.3784, 0.2004, 0.6334], ["O", 0.2316, 0.526, 0.8317], ["O", 0.7734, 0.2045, 0.7066], ["Tm", 0.8316, 0.7579, 0.8353], ["Tm", 0.1445, 0.0568, 0.6876], ["O", 0.5362, 0.053, 0.8616], ["Tm", 0.3687, 0.2221, 0.7578], ["O", 0.8175, 0.6892, 0.6018], ["O", 0.5171, 0.9009, 0.7319], ["O", 0.6339, 0.6519, 0.9757], ["O", 0.0207, 0.8198, 0.5774], ["Tm", 0.1587, 0.6775, 0.571], ["O", 0.7687, 0.2803, 0.4987], ["O", 0.9904, 0.5599, 0.6911], ["O", 0.2094, 0.3103, 0.8803], ["Tm", 0.8729, 0.8516, 0.6461], ["Tm", 0.9125, 0.265, 0.8962], ["Tm", 0.8543, 0.4844, 0.8089], ["Tm", 0.3511, 0.5452, 0.6399], ["O", 0.9862, 0.206, 0.8318], ["O", 0.7059, 0.5952, 0.8422], ["O", 0.3478, 0.0858, 0.9156], ["O", 0.1383, 0.1391, 0.9908], ["O", 0.2073, 0.9211, 0.9574], ["O", 0.636, 0.1014, 0.4727], ["Tm", 0.1748, 0.1583, 0.9185], ["Tm", 0.1173, 0.3156, 0.5879], ["O", 0.5469, 0.1358, 0.766], ["O", 0.7364, 0.9919, 0.6539], ["O", 0.3784, 0.3848, 0.4736], ["O", 0.0757, 0.7108, 0.9649], ["O", 0.4755, 0.6757, 0.6734], ["Tm", 0.6243, 0.9998, 0.5959], ["Tm", 0.3828, 0.8511, 0.6458], ["O", 0.0106, 0.0243, 0.5062], ["O", 0.5206, 0.4967, 0.6035], ["O", 0.5549, 0.2059, 0.9605], ["O", 0.5424, 0.8101, 0.5962], ["Tm", 0.8773, 0.1592, 0.6443], ["O", 0.2327, 0.6972, 0.6364], ["Tm", 0.0511, 0.8893, 0.9072], ["O", 0.2178, 0.5309, 0.943], ["Tm", 0.8685, 0.2013, 0.7698], ["O", 0.2927, 0.3741, 0.6118], ["O", 0.2213, 0.7974, 0.8817], ["O", 0.9534, 0.6478, 0.792], ["Tm", 0.7576, 0.474, 0.5131], ["O", 0.7164, 0.5451, 0.7499], ["O", 0.2861, 0.8862, 0.585], ["Tm", 0.0683, 0.0304, 0.8077], ["Tm", 0.8424, 0.1312, 0.5368], ["Tm", 0.541, 0.7159, 0.8552], ["O", 0.0224, 0.3128, 0.9536], ["O", 0.2402, 0.5132, 0.6983], ["Tm", 0.5248, 0.0391, 0.9313], ["O", 0.4915, 0.9343, 0.5057], ["O", 0.4888, 0.2537, 0.5756], ["O", 0.3779, 0.3691, 0.9729], ["O", 0.725, 0.3375, 0.7933], ["Tm", 0.007, 0.5517, 0.9235], ["Tm", 0.8573, 0.7895, 0.5433], ["Tm", 0.2932, 0.7308, 0.9386], ["O", 0.4426, 0.855, 0.8209], ["O", 0.8809, 0.8569, 0.4708], ["Tm", 0.6361, 0.3385, 0.6098], ["O", 0.5587, 0.4936, 0.5017], ["Tm", 0.106, 0.0007, 0.5785], ["Tm", 0.4062, 0.7946, 0.5432], ["O", 0.2215, 0.2918, 0.5242], ["Tm", 0.6605, 0.3689, 0.7153], ["O", 0.7373, 0.1717, 0.5945], ["O", 0.6811, 0.8551, 0.8613], ["O", 0.7793, 0.9524, 0.5571]]}, "structure_after_r2scan": {"lattice_angstrom": [[11.106, 0.0, 0.0], [0.0, 11.106, 0.0], [0.0, 0.0, 30.468]], "sites_fractional": [["Si", 0.9783, 0.9656, 0.4581], ["Ge", 0.2549, 0.2765, 0.4659], ["Si", 0.0175, 0.5146, 0.453], ["Ge", 0.2192, 0.7272, 0.4544], ["Si", 0.5312, 0.0035, 0.4618], ["Ge", 0.7233, 0.2236, 0.4469], ["Si", 0.4891, 0.4699, 0.455], ["Ge", 0.7679, 0.7492, 0.4466], ["Si", 0.1224, 0.3713, 0.4119], ["Ge", 0.3766, 0.1197, 0.4213], ["Si", 0.1171, 0.8714, 0.4099], ["Ge", 0.3829, 0.6235, 0.4142], ["Si", 0.6128, 0.367, 0.4052], ["Ge", 0.8826, 0.1144, 0.4106], ["Si", 0.6195, 0.8714, 0.41], ["Ge", 0.8876, 0.6171, 0.4036], ["Si", 0.003, 0.2472, 0.3655], ["Ge", 0.2488, 0.0022, 0.3681], ["Si", 0.0031, 0.7516, 0.3615], ["Ge", 0.249, 0.4991, 0.3663], ["Si", 0.49, 0.2389, 0.3648], ["Ge", 0.7463, 0.9968, 0.3642], ["Si", 0.5, 0.7472, 0.365], ["Ge", 0.7445, 0.496, 0.3633], ["Si", 0.1223, 0.125, 0.319], ["Ge", 0.3778, 0.375, 0.319], ["Si", 0.1223, 0.625, 0.319], ["Ge", 0.3778, 0.875, 0.319], ["Si", 0.6223, 0.125, 0.319], ["Ge", 0.8778, 0.375, 0.319], ["Si", 0.6223, 0.625, 0.319], ["Ge", 0.8778, 0.875, 0.319], ["Si", 0.0027, 0.0, 0.2734], ["Ge", 0.2472, 0.25, 0.2734], ["Si", 0.0027, 0.5, 0.2734], ["Ge", 0.2472, 0.75, 0.2734], ["Si", 0.5027, 0.0, 0.2734], ["Ge", 0.7472, 0.25, 0.2734], ["Si", 0.5027, 0.5, 0.2734], ["Ge", 0.7472, 0.75, 0.2734], ["Si", 0.1223, 0.375, 0.2278], ["Ge", 0.3778, 0.125, 0.2278], ["Si", 0.1223, 0.875, 0.2278], ["Ge", 0.3778, 0.625, 0.2278], ["Si", 0.6223, 0.375, 0.2278], ["Ge", 0.8778, 0.125, 0.2278], ["Si", 0.6223, 0.875, 0.2278], ["Ge", 0.8778, 0.625, 0.2278], ["Si", 0.0027, 0.25, 0.1823], ["Ge", 0.2472, 0.0, 0.1823], ["Si", 0.0027, 0.75, 0.1823], ["Ge", 0.2472, 0.5, 0.1823], ["Si", 0.5027, 0.25, 0.1823], ["Ge", 0.7472, 0.0, 0.1823], ["Si", 0.5027, 0.75, 0.1823], ["Ge", 0.7472, 0.5, 0.1823], ["Si", 0.1223, 0.125, 0.1367], ["Ge", 0.3778, 0.375, 0.1367], ["Si", 0.1223, 0.625, 0.1367], ["Ge", 0.3778, 0.875, 0.1367], ["Si", 0.6223, 0.125, 0.1367], ["Ge", 0.8778, 0.375, 0.1367], ["Si", 0.6223, 0.625, 0.1367], ["Ge", 0.8778, 0.875, 0.1367], ["Si", 0.9925, 0.0103, 0.0931], ["Ge", 0.2515, 0.2457, 0.0917], ["Si", 0.0021, 0.5035, 0.0912], ["Ge", 0.251, 0.7456, 0.091], ["Si", 0.5061, 0.0012, 0.0896], ["Ge", 0.7431, 0.2541, 0.0872], ["Si", 0.5017, 0.5056, 0.0893], ["Ge", 0.7489, 0.7488, 0.0929], ["Si", 0.1296, 0.3797, 0.0487], ["Ge", 0.3838, 0.1271, 0.0429], ["Si", 0.1132, 0.8763, 0.0555], ["Ge", 0.3872, 0.6349, 0.0395], ["Si", 0.6192, 0.3874, 0.0409], ["Ge", 0.8802, 0.134, 0.0402], ["Si", 0.6351, 0.8764, 0.046], ["Ge", 0.8803, 0.632, 0.0463], ["Si", 0.0352, 0.2451, 0.0023], ["Ge", 0.2237, 0.0013, 0.0083], ["Si", 0.996, 0.7733, 0.005], ["Ge", 0.2692, 0.4786, 0.9978], ["Si", 0.4806, 0.2784, 0.9971], ["Ge", 0.7842, 0.9718, 0.997], ["Si", 0.5375, 0.7513, 0.9954], ["Ge", 0.7405, 0.5341, 0.9963], ["O", 0.982, 0.1701, 0.5756], ["O", 0.9656, 0.4393, 0.8662], ["O", 0.481, 0.6347, 0.789], ["Tm", 0.3212, 0.5209, 0.764], ["O", 0.2202, 0.3501, 0.7664], ["Tm", 0.3413, 0.4488, 0.8865], ["O", 0.9949, 0.3211, 0.6501], ["O", 0.7528, 0.0769, 0.8098], ["Tm", 0.6318, 0.6445, 0.6275], ["O", 0.4157, 0.6281, 0.8992], ["Tm", 0.13, 0.6983, 0.8261], ["O", 0.3371, 0.605, 0.5619], ["O", 0.9679, 0.3781, 0.7673], ["O", 0.7355, 0.2093, 0.886], ["O", 0.8325, 0.5019, 0.9512], ["O", 0.2374, 0.786, 0.507], ["O", 0.4681, 0.8307, 0.9578], ["Tm", 0.1106, 0.3544, 0.8239], ["O", 0.1632, 0.8715, 0.8017], ["Tm", 0.3207, 0.8726, 0.7621], ["Tm", 0.5874, 0.7173, 0.7319], ["Tm", 0.5829, 0.4806, 0.8033], ["Tm", 0.6059, 0.9506, 0.798], ["Tm", 0.5991, 0.0757, 0.6978], ["O", 0.782, 0.4326, 0.5765], ["O", 0.481, 0.3671, 0.8469], ["O", 0.9066, 0.8691, 0.9789], ["O", 0.2342, 0.6921, 0.7589], ["Tm", 0.7906, 0.021, 0.8796], ["Tm", 0.8593, 0.6725, 0.7295], ["O", 0.9348, 0.9177, 0.8481], ["Tm", 0.6072, 0.2139, 0.8349], ["O", 0.9846, 0.6997, 0.8821], ["O", 0.7467, 0.6758, 0.4981], ["O", 0.4764, 0.0252, 0.6431], ["Tm", 0.1394, 0.6976, 0.697], ["O", 0.0633, 0.511, 0.587], ["O", 0.7271, 0.7343, 0.6818], ["O", 0.479, 0.4, 0.7489], ["O", 0.2437, 0.8915, 0.6961], ["O", 0.728, 0.7991, 0.7744], ["Tm", 0.3262, 0.9824, 0.8561], ["O", 0.955, 0.0818, 0.9182], ["O", 0.7182, 0.4657, 0.6593], ["O", 0.2879, 0.0681, 0.7925], ["O", 0.1464, 0.0283, 0.8717], ["O", 0.1978, 0.1298, 0.6169], ["Tm", 0.3986, 0.4119, 0.55], ["Tm", 0.9013, 0.5042, 0.6268], ["O", 0.7111, 0.9879, 0.9468], ["O", 0.0235, 0.108, 0.7413], ["O", 0.548, 0.2552, 0.6699], ["O", 0.9373, 0.4676, 0.4921], ["O", 0.9755, 0.8011, 0.6986], ["Tm", 0.0846, 0.3907, 0.7099], ["O", 0.9953, 0.0058, 0.6409], ["O", 0.2879, 0.1786, 0.6975], ["O", 0.1155, 0.611, 0.4724], ["Tm", 0.3747, 0.1989, 0.6325], ["O", 0.2289, 0.5238, 0.8325], ["O", 0.7704, 0.2031, 0.7064], ["Tm", 0.8282, 0.7565, 0.8363], ["Tm", 0.1409, 0.0544, 0.6872], ["O", 0.5316, 0.0522, 0.8624], ["Tm", 0.3661, 0.2207, 0.7569], ["O", 0.816, 0.6883, 0.6016], ["O", 0.5138, 0.8998, 0.7319], ["O", 0.6329, 0.6505, 0.9778], ["O", 0.0198, 0.8189, 0.577], ["Tm", 0.157, 0.6761, 0.5706], ["O", 0.7681, 0.2825, 0.498], ["O", 0.9874, 0.5563, 0.692], ["O", 0.2075, 0.3085, 0.8816], ["Tm", 0.8687, 0.8505, 0.6454], ["Tm", 0.9078, 0.2642, 0.8977], ["Tm", 0.8531, 0.4825, 0.8098], ["Tm", 0.3475, 0.5432, 0.6394], ["O", 0.9815, 0.2037, 0.8332], ["O", 0.7028, 0.5952, 0.8428], ["O", 0.3438, 0.082, 0.9181], ["O", 0.137, 0.1389, 0.9927], ["O", 0.2032, 0.9192, 0.9594], ["O", 0.6391, 0.1004, 0.4726], ["Tm", 0.1708, 0.157, 0.9199], ["Tm", 0.1142, 0.3139, 0.5874], ["O", 0.5455, 0.1343, 0.7659], ["O", 0.7332, 0.9929, 0.6524], ["O", 0.3761, 0.3879, 0.4724], ["O", 0.0733, 0.7097, 0.9663], ["O", 0.4729, 0.6746, 0.673], ["Tm", 0.6196, 0.0007, 0.594], ["Tm", 0.382, 0.8492, 0.646], ["O", 0.0108, 0.0211, 0.5057], ["O", 0.5178, 0.4953, 0.603], ["O", 0.5529, 0.2057, 0.9611], ["O", 0.5405, 0.8094, 0.5962], ["Tm", 0.8738, 0.1569, 0.6433], ["O", 0.2307, 0.6962, 0.6361], ["Tm", 0.0475, 0.8881, 0.9083], ["O", 0.2159, 0.5298, 0.945], ["Tm", 0.8645, 0.1997, 0.7703], ["O", 0.2898, 0.3725, 0.6106], ["O", 0.2163, 0.7957, 0.8831], ["O", 0.9498, 0.6471, 0.7931], ["Tm", 0.757, 0.4745, 0.5129], ["O", 0.7122, 0.5449, 0.7502], ["O", 0.2864, 0.8845, 0.5846], ["Tm", 0.0656, 0.0287, 0.8085], ["Tm", 0.8402, 0.1296, 0.5355], ["Tm", 0.5373, 0.7157, 0.8559], ["O", 0.0208, 0.3118, 0.9553], ["O", 0.2369, 0.5118, 0.6985], ["Tm", 0.522, 0.0372, 0.9322], ["O", 0.4943, 0.9366, 0.5064], ["O", 0.4862, 0.2532, 0.575], ["O", 0.376, 0.3678, 0.9748], ["O", 0.7227, 0.3363, 0.7933], ["Tm", 0.004, 0.5499, 0.9249], ["Tm", 0.8567, 0.7887, 0.5427], ["Tm", 0.2894, 0.7301, 0.9395], ["O", 0.4397, 0.8549, 0.8213], ["O", 0.8796, 0.8576, 0.4699], ["Tm", 0.6337, 0.3381, 0.6095], ["O", 0.5576, 0.4922, 0.5011], ["Tm", 0.1043, 0.9991, 0.5776], ["Tm", 0.4063, 0.7926, 0.5428], ["O", 0.2204, 0.2893, 0.5225], ["Tm", 0.6577, 0.3682, 0.7156], ["O", 0.7345, 0.171, 0.5929], ["O", 0.6776, 0.8549, 0.8622], ["O", 0.7793, 0.9508, 0.5575]]}, "definitions": "The barrier for holes is the channel's valence edge less the insulator's, and that for electrons is the insulator's conduction edge less the channel's. By our own rule, the glass's valence edge passes over one filled level for every 20 anions, which in oxides usually puts it 0.2 to 0.7 eV under the highest, and with nitrogen can put it further. Its conduction edge passes over up to as many empty levels that are spread over fewer than ten atoms.", "run_times": ["r²SCAN and HSE06 on the channel's crystal in our DFT code (8 atoms): 40 s on 16 vCPUs (AMD EPYC).", "melt, quench and vibrations of the glass with PET-MAD, 6 runs (100 atoms): 1,040 to 2,305 s each on 4 vCPUs (AMD EPYC, Intel Xeon).", "r²SCAN relaxation of the glass in our DFT code, 6 runs (100 atoms): 101 to 878 s each on 16 vCPUs (AMD EPYC, Intel Xeon).", "levels of the glass in our DFT code, once with HSE06 and twice with dielectric-dependent PBE0, 6 runs (100 atoms): 205 to 472 s each on 16 vCPUs (AMD EPYC, Intel Xeon).", "melt and quench of the insulator on the channel with PET-MAD, 10 runs (219 atoms): 577 to 1,211 s each on 16 vCPUs (AMD EPYC, Intel Xeon).", "r²SCAN relaxation of the stack in our DFT code, 10 runs (219 atoms): 234 to 566 s each on 16 vCPUs (Intel Xeon)."]}